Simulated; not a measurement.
{"formula": "Ag2PbFeF8", "space_group": "P2/m", "property": "refractive index and optical absorption", "method": {"name": "r²SCAN+U by independent particles, moved to HSE06's gap, without excitons, local fields, phonons or spin–orbit coupling", "program": "dft", "known_error": "We have no test on magnets, and in our tests on 54 other crystals with direct gaps over 1.2 eV, it missed the refractive index measured below the gap by 3% on average."}, "notes": ["HSE06 can hold up moments and open a false gap in a compound that is really a metal, as many with one d electron or a mixed valence are.", "The onsets share the error of HSE06's gap. In our tests on 44 magnetic insulators of 3d metals, HSE06 missed the measured gap, mostly an edge of absorption, by 0.7 eV on average, and was usually too wide.", "Coordinates of k are in the reciprocal axes of the conventional cell.", "The remaining notes are on the crystal's structure and ground state.", "r²SCAN+U can choose the wrong magnetic order, or give one to a crystal that really has none."], "caution": "Some of these results are doubtful; see the notes after them.", "structure": {"cell": {"a": 4.636, "b": 7.12, "c": 5.342, "beta": 95.79}, "sites": [["Ag", "2i", 0, 0.26, 0], ["Pb", "1g", 0.5, 0, 0.5], ["Fe", "1h", 0.5, 0.5, 0.5], ["F", "2m", 0.0345, 0, 0.2386], ["F", "2n", 0.1394, 0.5, 0.2717], ["F", "4o", 0.3827, 0.2979, 0.7125]], "relaxed_in": "r²SCAN+U (U = 2.5 eV on Fe)", "starting_structure": "a calculated one from the Alexandria database"}, "values": {"refractive_index_at_long_wavelengths": 2.39, "electronic_permittivity": 5.71, "refractive_index_at_589_nm": 1.61, "refractive_index_at_589_nm_by_polarisation": {"along b": 1.23, "at 12° from a": 1.7, "at 18° from c": 1.84}, "birefringence_at_long_wavelengths": 1.55, "birefringence_at_589_nm": 0.619, "abbe_number": null, "onset_of_direct_absorption_at_1_per_μm_eV": 0.86, "onset_above_band_gap_eV": 0.1, "onset_of_direct_absorption_at_10_per_μm_eV": 0.88, "direct_absorption_at_589_nm_per_μm": 1.8, "efficiency_of_an_ideal_solar_cell_0.5_μm_thick_by_direct_absorption_percent": 19.5}, "ground_state": {"method": "r²SCAN+U", "program": "dft", "energy_above_hull_meV_per_atom": 52, "magnetic_order": "ferrimagnetic"}, "notes_on_the_results": {"notes": ["Every transition is moved up by 0.46 eV, which makes the least direct gap 0.86 eV, as in HSE06. The band gap in HSE06 is 0.76 eV, and without phonons nothing is absorbed between the two.", "The transition across r²SCAN+U's least direct gap, at the zone-boundary point k = (0, 0.5, 0), is weak: its Kane energy 2|p|²/m is 0.16 eV, as a mean over polarisations. No transition at that point up to 3.0 eV higher has a mean Kane energy of 1 eV. But absorption is strong just above that gap, so the transition across the least direct gap doesn't describe the edge.", "Some polarisation reaches 1 per μm at 0.86 eV, and at 1.19 eV all of them do, a spread of 0.34 eV. The first polarisation lies along b and the last at 28° from c, 90° apart.", "Up to 8 eV, the mean ε₂, smoothed by 0.1 eV, has peaks of 11 at 1.0 eV, 0.32 at 2.5 eV, 1.5 at 3.6 eV and 1.6 at 4.5 eV.", "Light of 589 nm lies above the direct gap, so the index there is the real part of a complex one, which we haven't tested and which can change fast with the wavelength. The mean index rises by 0.1425 from 656 to 486 nm, for an Abbe number of 4.3, which doesn't count, since the crystal absorbs at or near those wavelengths.", "Sunlight (AM1.5G) offers 57.4 mA/cm² above the band gap of 0.76 eV, of which a film 500 nm thick on a mirror, with no reflection at its front, absorbs 45.1 by direct transitions. With only the radiative loss of a perfect absorber with that gap, a film's efficiency would be 19.5%. That is as uncertain as the absorption near the edge.", "The shift exceeds the gap that it corrects, so the strength of the absorption near the edge is uncertain. Where that absorption is strong, the index is uncertain too, even at long wavelengths. In a magnet one shift for all transitions is crude, and those within an ion's own shell, which colour many such crystals, are missing. If p, d or f levels of Pb form a band edge, spin–orbit coupling mixes them, which can brighten a weak or forbidden transition, though not one that parity forbids, and can shrink the spread between polarisations.", "The remaining notes are on the crystal's structure and ground state.", "The crystal has moments on Ag, which has no U, and in our tests on such compounds the gap in r²SCAN+U was typically a third of HSE06's."]}, "run_times": {"this_property": ["HSE06 single point with band energies, 2 runs (12 atoms, 40 k-points, bands at 6 k-points, spin-polarised): 35 to 44 s each on 16 vCPUs (Intel Xeon).", "PBEsol+U single point, 2 runs (12 atoms, 20 k-points, spin-polarised): 9 s each on 4 vCPUs (Intel Xeon).", "PBEsol+U search for the lowest filling of the orbitals (12 atoms, 20 k-points, spin-polarised, light settings): 12 s on 4 vCPUs (Intel Xeon).", "r²SCAN+U single point with independent-particle optics (12 atoms, 240 k-points, 120-point k-mesh for the optics, 107 bands, k·p interpolation between the k-points, spin-polarised): 55 s on 16 vCPUs (Intel Xeon).", "r²SCAN+U single point with independent-particle optics (12 atoms, 240 k-points, 1 k-point for the optics, 20 empty bands, spin-polarised): 60 s on 16 vCPUs (Intel Xeon).", "Together these used 54 vCPU-minutes."]}}